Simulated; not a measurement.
{"formula": "Ag2BeGeS4", "space_group": "I-4", "property": "point defect", "of": {"defect": "S on Ge's site"}, "method": {"name": "HSE06 supercell at one k-point, with the atoms held where r²SCAN left them after a search in PBEsol, and corrected for its size", "program": "VASP 6.6.1, with our DFT code for the band gap and the permittivities, and pydefect 0.10.1 for the correction", "known_error": "This sort of defect wasn't checked systematically, but donors' levels deeper than 0.1 eV were 0.3 eV from measured ones on average, and anion vacancies' 0.5 eV."}, "notes": ["Charges from +2 to −2 were calculated, in a supercell of 48 atoms whose images lie 10.2 Å apart. There, at one mean-value k-point, away from Γ, VASP relaxed 16 defect structures with PBEsol, and then, with r²SCAN, the best at each charge that the defect held. A relaxation stops, often at its first step in the second functional, once it is predicted to gain under 4 meV more in the first or 8 meV in the second, and that gain is counted. One that runs out of steps may have up to 50 meV left. The size correction (after Kumagai and Oba) uses a static permittivity of 8.9 to 9.1 by axis.", "VASP then ran HSE06 on six of the defect's structures and on the perfect cell, with the atoms held. Those are the states that were stable in r²SCAN or might become so, and the hybrid hasn't tested any other charge. The valence-band top is the perfect cell's highest level, moved by r²SCAN's step from its k-point to the true top, and the gap of 2.7 eV is HSE06's by our DFT code.", "Only the nearest neighbours are listed, so longer bonds may be left out.", "The remaining notes are on the crystal's structure and ground state.", "r²SCAN puts Cu's and Ag's filled d levels too high, so such a compound's gap is typically 0.6 to 1.1 eV too narrow, and can close."], "caution": "Some of these results are doubtful; see the notes after them.", "structure": {"cell": {"a": 5.67, "c": 9.837}, "sites": [["Ag", "2a", 0, 0, 0], ["Ag", "2c", 0, 0.5, 0.25], ["Be", "2b", 0, 0, 0.5], ["Ge", "2d", 0, 0.5, 0.75], ["S", "8g", 0.194, 0.2426, 0.6193]], "relaxed_in": "r²SCAN", "starting_structure": "a calculated one, made by putting other elements into a structure from the Materials Project or the Crystallography Open Database and relaxing it with the learned potential PET-OMat"}, "values": {"host_band_gap_eV": 2.66, "stable_charges": [2, 1, 0, -1, -2], "transition_levels": [{"charges": "+2/+1", "above_valence_band_eV": 0.09, "below_conduction_band_eV": 2.57}, {"charges": "+1/0", "above_valence_band_eV": 1.18, "below_conduction_band_eV": 1.48}, {"charges": "0/-1", "above_valence_band_eV": 1.2, "below_conduction_band_eV": 1.45}, {"charges": "-1/-2", "above_valence_band_eV": 1.84, "below_conduction_band_eV": 0.82}]}, "ground_state": {"method": "r²SCAN", "program": "our DFT code", "energy_above_hull_meV_per_atom": 0, "magnetic_order": "none"}, "notes_on_the_results": {"notes": ["As the Fermi level rises through the gap, the defect's charge goes from +2 to +1, then 0, then −1, then −2. (+2/+1) lies 0.09 eV above the valence-band top and 2.57 eV below the conduction-band bottom. (+1/0) lies 1.18 eV above the valence-band top and 1.48 eV below the conduction-band bottom. (0/−1) lies 1.20 eV above the valence-band top and 1.45 eV below the conduction-band bottom. (−1/−2) lies 1.84 eV above the valence-band top and 0.82 eV below the conduction-band bottom.", "Counting from the valence-band top, the study from r²SCAN's energies, in the same gap, has (+2/+1) at 0.17 eV; (+1/0) at 0.96 eV; (0/−1) at 1.31 eV; (−1/−2) at 1.90 eV.", "At a charge of +2, it has 4 S at 2.08 to 2.32 Å, where Ge had 4 S at 2.23 Å. At a charge of +1, with one unpaired electron and 59% of the atoms' spin on one S, it has 3 S at 2.07 to 2.21 Å, where Ge had 4 S at 2.23 Å (of which 1 S is now 2.83 Å away). At a charge of 0, it has 4 S at 2.24 to 2.40 Å, where Ge had 4 S at 2.23 Å. At a charge of −1, with one unpaired electron and 60% of the atoms' spin on two S, it has 2 S at 2.09 to 2.13 Å, where Ge had 4 S at 2.23 Å (of which 2 S are now 2.64 to 3.15 Å away), and lies 1.0 Å off the site. At a charge of −2, it has 2 S at 2.11 to 2.22 Å, where Ge had 4 S at 2.23 Å (of which 2 S are now 2.64 to 3.18 Å away), and lies 0.9 Å off the site.", "That near the valence-band top, and at so high a charge, (+2/+1) may not lie in the gap at all, given the error of the correction for the cell's size.", "The charge 0 is stable by only 0.01 eV, which is within this method's error, so it may not be stable at all. HSE06 often makes so wide a gap too narrow, by a few tenths of an eV or, in the widest, by over 2 eV, so levels may lie further from one edge or both than is given, and one just inside the true gap may be missed."]}, "run_times": {"this_property": ["Our DFT code, r²SCAN single point (8 atoms, 4×4×4 k-mesh): 5 s on 4 vCPUs (AMD EPYC).", "Our DFT code, HSE06 single point with band energies (8 atoms, 4×4×4 k-mesh, bands at 2 k-points): 28 s on 16 vCPUs (AMD EPYC).", "Our DFT code, r²SCAN single point with band energies (8 atoms, 5×5×5 k-mesh, bands at 4 k-points): 7 s on 4 vCPUs (AMD EPYC).", "Our DFT code, r²SCAN DFPT Γ-point phonons, permittivity and Born charges with their ground state (8 atoms, 5×5×5 k-mesh, further k-points of its own for the field's response): 27 s on 16 vCPUs (AMD EPYC).", "pydefect, finite-size charge corrections, 26 runs: 1 to 4 s each on 4 vCPUs, summing to 56 s.", "Its runs, timed or not, include those on the perfect crystal, and the semilocal search for the defect's structures."]}}